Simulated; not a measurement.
{"formula": "Ca5Ge2Bi", "space_group": "I4/mcm", "property": "magnetic ground state among collinear orders", "method": {"name": "r²SCAN", "program": "dft", "known_error": "On insulators without a U in our tests, it told rightly whether a magnet has a net moment or is an antiferromagnet in 124 of 135, missed measured ordered moments by 0.4 μB on average, and gave an order to 9 of 22 that really have none. Its competing phases and elements may have used any of our builds. Put on one zero, their energies agreed within 0.13 meV per atom in nine of ten, but about one magnetic run in fifty ended in another state."}, "notes": ["The moments are spins alone, and a site's is that within a sphere whose radius is about 0.4 of its atom's shortest bond.", "A label such as Ca2 counts that element's sites, in the structure's order.", "The values leave out spin–orbit coupling.", "Without spin–orbit coupling, the gap in r²SCAN of a compound of Pb, Bi or Po can be far wider than the real one, as it is in PbTe and Bi₂Te₃."], "caution": "Some of these results are doubtful; see the notes after them.", "structure": {"cell": {"a": 7.85, "c": 14.911}, "sites": [["Ca", "4c", 0, 0, 0], ["Ca", "16l", 0.1676, 0.6676, 0.1384], ["Ge", "8h", 0.3796, 0.8796, 0], ["Bi", "4a", 0, 0, 0.25]], "relaxed_in": "r²SCAN", "starting_structure": "a calculated one from the Alexandria database"}, "values": {"magnetic_order": "antiferromagnetic", "kind_of_order_is_decided_in_this_method": true, "net_moment_μB_per_formula_unit": 0.0, "site_moments_μB": {"Ca2": [0.04, -0.04]}, "list_of_orders": [{"order": "the ground state's order (spins opposed in half of the Ca2–Ca2 pairs at 3.78 Å, none at 4.12 Å and half at 4.14 Å)", "energy_meV_per_magnetic_atom": -9.4}, {"order": "spins opposed in half of the Ca2–Ca2 pairs at 3.78 Å, half at 4.12 Å and half at 4.14 Å", "energy_meV_per_magnetic_atom": -7.0}, {"order": "spins opposed in none of the Ca2–Ca2 pairs at 3.78 Å, all at 4.12 Å and none at 4.14 Å", "energy_meV_per_magnetic_atom": -3.6}, {"order": "spins opposed in all of the Ca2–Ca2 pairs at 3.78 Å, all at 4.12 Å and all at 4.14 Å", "energy_meV_per_magnetic_atom": -2.4}, {"order": "parallel spins", "energy_meV_per_magnetic_atom": 0}]}, "ground_state": {"method": "r²SCAN", "program": "dft", "energy_above_hull_meV_per_atom": 0}, "notes_on_the_results": {"notes": ["By their coarse meshes of k-points, the list's energies can be several meV off.", "Spins are parallel out to 3.72 Å, and opposed in half of the Ca2–Ca2 pairs at 3.80 Å and in 2/5 at 4.13 Å. Each spin is spread over several atoms or lies between them. The spin density's absolute value adds up to 0.83 μB per formula unit, and the moments within atomic spheres, without their signs, to 0.16. The state that counts as parallel spins has a net moment of 0.96 μB per formula unit.", "This is the lowest state found from 15 collinear starts. The list's distances and energies, per magnetic atom, are from rougher runs with fewer k-points, on the structure relaxed from parallel spins. With the two compared states relaxed and with the full k-points, this state lies 10.2 meV per magnetic atom below parallel spins. Most of the moment lies outside the spheres of the atoms that count as magnetic, so these energies aren't couplings between those atoms' spins. The list leaves out the starts that lost their opposed spins, or that were compared only on other k-points. The atoms that count as magnetic here are 4/5 of the Ca.", "The ground state's band edges weren't searched for again with spin–orbit coupling, so its gap with that may be too wide."]}}